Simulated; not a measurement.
{"formula": "La12In3Al", "space_group": "P4/mmm", "property": "magnetic ground state among collinear orders", "method": {"name": "r²SCAN", "program": "dft", "known_error": "On metals with no moment on V to Ni or in an f shell in our tests, it told rightly whether a magnet has a net moment or is an antiferromagnet in 4 of 7, gave moments to 7 of 18 that have no magnetic order, and made weak magnets' moments several times too large. Its competing phases and elements may have used any of our builds. Put on one zero, their energies agreed within 0.13 meV per atom in nine of ten, but about one magnetic run in fifty ended in another state."}, "notes": ["The moments are spins alone, and a site's is that within a sphere whose radius is about 0.4 of its atom's shortest bond.", "A label such as La1 counts that element's sites, in the structure's order.", "The polarisation is averaged over about 0.1 eV."], "caution": "Some of these results are doubtful; see the notes after them.", "values": {"magnetic_order": "ferromagnetic", "kind_of_order_is_decided_in_this_method": false, "net_moment_μB_per_formula_unit": 2.7, "magnetisation_T": 0.061, "site_moments_μB": {"La1": 0.18, "La2": 0.13, "La3": 0.13, "La4": 0.17, "La5": 0.12}, "spin_polarisation_at_fermi_level_percent": 14, "list_of_orders": [{"order": "parallel spins", "energy_meV_per_magnetic_atom": 0}, {"order": "no moments", "energy_meV_per_magnetic_atom": 2.3}]}, "structure": {"cell": {"a": 5.056, "c": 20.231}, "sites": [["La", "1a", 0, 0, 0], ["La", "1b", 0, 0, 0.5], ["La", "2g", 0, 0, 0.2532], ["La", "4i", 0, 0.5, 0.1262], ["La", "4i", 0, 0.5, 0.379], ["In", "1c", 0.5, 0.5, 0], ["In", "2h", 0.5, 0.5, 0.2517], ["Al", "1d", 0.5, 0.5, 0.5]], "relaxed_in": "r²SCAN", "starting_structure": "a calculated one from the Alexandria database"}, "ground_state": {"method": "r²SCAN", "program": "dft", "energy_above_hull_meV_per_atom": 15}, "notes_on_the_results": {"notes": ["By their coarse meshes of k-points, the list's energies can be several meV off.", "The magnetic order is undecided, since the lowest states are too close to rank with confidence. One of them has no moments, and the values are for another. DFT often gives a metal weak moments that the real one lacks, so this one's may not be real.", "This is the lowest state found from 15 collinear starts. The list's distances and energies, per La, are from rougher runs with fewer k-points, on the structure relaxed from parallel spins. With the full k-points, and relaxed only where that promised a gain, the best other state lies 1.5 meV per La higher."]}}